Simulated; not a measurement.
{"subject": "Diffusion of one Bi adatom at a B step (with a triangular microfacet) of Al(111)", "series": ["Adatoms at a B step (with a triangular microfacet) of Al(111), in which the adatom changes", "Bi adatoms at a B step (with a triangular microfacet) of metals' close-packed faces, in which the substrate's metal changes"], "substrate": "The cell has Al₉₆ and one adatom, in 11.28 × 13.23 Å at 90°, and is 25.3 Å high. It was cut from the fcc crystal (a = 3.990 Å in r²SCAN+rVV10), with close-packed rows along x, and its lowest 48 atoms are held. The slab is the vicinal (3 3 2) face, whose straight steps have no kinks and lie only five or six rows apart. The clean slab was relaxed in each semilocal method, also from one random shake, which found nothing lower by over 0.02 eV. No other reconstruction was tried, whatever the real face does.", "method": {"r²SCAN+rVV10": "Plane-wave PAW in the DFT code, with a cutoff of 450 eV (the middle of a smooth one), 3 × 3 k-points centred on Γ, Gaussian smearing of 0.15 eV extrapolated to zero, and a dipole correction. Sites and saddles were run without spin, unless a test of each found a lower magnetic state. Each site and saddle is converged to 0.03 eV/Å on DFT's own forces, and each saddle's DFT curvature along its path is negative or nearly zero, unless a doubt says otherwise. Forces had an SCF tolerance of 1e-6 eV an atom, which is looser than the default. Each energy had the default, and the program's search for lower electronic states.", "PBEsol": "Converged in the same way at its own lattice constant (+0.6%), with a cutoff of 420 eV. Its points began at r²SCAN+rVV10's, and it had no search of its own for other sites or paths.", "RPBE": "Converged in the same way at its own lattice constant (+1.9%), with a cutoff of 420 eV. Its points began at r²SCAN+rVV10's, and it had no search of its own for other sites or paths.", "search": "The learned potential PET-MAD-S v1.6.0 and then PET-OMAD-S v1.0.0, corrected to this case's 33 r²SCAN+rVV10 points, proposed the structures. From 19 unlike places it found 7 sites and traced 7 paths between sites. Exchange with the surface's atoms isn't covered. Every energy here is DFT's, but which sites a saddle joins, and the stability of each point in other directions, rest on that corrected potential.", "left_out": "The energies have no zero-point or thermal part, and no spin–orbit coupling. The cell is neutral, and the surface has no defects but those named."}, "known_errors": ["Against 5 measured barriers along steps, r²SCAN+rVV10's median error is 35% (0.27 eV), and against 10 measured Ehrlich–Schwoebel barriers it is 0.15 eV (120% of their mean size), with 0.68 eV the worst. PBEsol's are 39% and 136%, and RPBE's 30% and 98%. Always guessing the median measured value would err by 18% and 0.05 eV (44%), so both miss our marks. It was noticed afterwards that one measured descent probably counts from a trap at the step's brink. Counted so, r²SCAN+rVV10's median error falls to 0.10 eV (85%), which still misses. Real steps have kinks, at which descent can be easier. On flat faces, mostly of metals, r²SCAN+rVV10's barriers have a median error of 26% against 87 measurements, which misses our mark of 20%.", "Against 26 measured adsorption energies of metal atoms, nearly all on metals, r²SCAN+rVV10's median error is 26% (0.53 eV; always guessing the measured median gives 15%), and it binds too strongly in 21. That misses our mark of 10%.", "A harder search from other starts, begun on another potential, was made for 7 random cases of this sort (1 slower one had not ended, and may do worse). It changed none of 27 barriers by over 0.03 eV, and 1 more had a value in only one of the searches. Rearranged structures are only met by chance, and it met one over 0.1 eV below the usual search's lowest in none of those cases.", "In 4 random cases at steps, one more layer with a finer k-mesh and more vacuum changed barriers by a mean of 0.02 eV (4% of their mean size) and at most 0.05 eV, and adsorption energies by a mean of 0.01 eV (1% or less of their mean size) and at most 0.01 eV. It changed one case's Ehrlich–Schwoebel barriers by more, from +0.09 to -0.06 eV by a hop, and from -0.07 to -0.16 by exchange. Wider terraces weren't tried. "], "meanings": "An adsorption energy is from the clean slab and the free atom, and is negative where the atom binds. The terrace's hop runs along the step, between the first and second rows behind the edge's own. A barrier for descending counts from the lowest site at the brink, or from the terrace's if the brink has none. An Ehrlich–Schwoebel barrier is the descent's saddle less that of the terrace's hop. In an exchange the adatom takes the place of an atom of the edge, and pushes it out to the step's foot. Exchange on the terrace and along the foot isn't covered, though on some (100) faces it is the terrace's easier move.", "energies_eV": {"barrier for hopping on the terrace": {"r²SCAN+rVV10": 0.158, "PBEsol": 0.154, "RPBE": 0.169}, "barrier for hopping along the step's foot": {"r²SCAN+rVV10": 0.525, "PBEsol": 0.565, "RPBE": 0.495}, "barrier for descending by a hop": {"r²SCAN+rVV10": 0.409, "PBEsol": 0.394, "RPBE": 0.344}, "Ehrlich–Schwoebel barrier, by a hop": {"r²SCAN+rVV10": 0.086, "PBEsol": 0.101, "RPBE": -0.005}, "energy at the step's foot, from the terrace": {"r²SCAN+rVV10": -0.389, "PBEsol": -0.415, "RPBE": -0.301}, "adsorption energy at the step's foot": {"r²SCAN+rVV10": -3.186, "PBEsol": -3.561, "RPBE": -2.722}}, "agreement_between_methods": ["The barrier for hopping along the step's foot spans 0.070 eV among these 3 methods, or 13% of their mean size.", "The adsorption energy at the step's foot spans 0.839 eV among these 3 methods, or 27% of their mean size."], "rates_per_second": {"about": "At 25, 100, 250 and 400 °C, for crossing one copy of that saddle from the site that its barrier counts from, by transition-state theory with no tunnelling or recrossing. Every method takes r²SCAN+rVV10's prefactors, which treat the adatom alone, on a held slab, as a quantum harmonic oscillator. The prefactors haven't been checked against measurements, and an error of 0.1 eV in a barrier changes a rate 49-fold at 25 °C and 5.6-fold at 400 °C.", "hopping on the terrace": {"prefactor": "1.4e12, 1.4e12, 1.4e12, 1.4e12 (from vibrations of 1.6, 1.7 and 3.3 THz at the site, and 1.9 and 3.2 THz across the saddle)", "note": "The barrier is under 3 kT from 400 °C in r²SCAN+rVV10, PBEsol and RPBE. The motion is then no longer by separate hops, and the rate is only a scale.", "r²SCAN+rVV10": "3.0e9, 1.0e10, 4.2e10, 9.1e10", "PBEsol": "3.5e9, 1.2e10, 4.6e10, 9.7e10", "RPBE": "1.9e9, 7.2e9, 3.3e10, 7.5e10", "fastest_over_slowest": "1.8, 1.6, 1.4, 1.3"}, "hopping along the step's foot": {"prefactor": "9.6e11, 9.6e11, 9.6e11, 9.6e11 (from vibrations of 1.4, 1.5 and 2.7 THz at the site, and 1.9 and 3.1 THz across the saddle)", "r²SCAN+rVV10": "1.3e3, 7.8e4, 8.4e6, 1.1e8", "PBEsol": "2.7e2, 2.3e4, 3.5e6, 5.7e7", "RPBE": "4.1e3, 2.0e5, 1.6e7, 1.9e8", "fastest_over_slowest": "15, 8.8, 4.7, 3.3"}, "descending by a hop": {"prefactor": "1.3e12, 1.3e12, 1.3e12, 1.3e12 (from vibrations of 1.5, 2.1 and 3.3 THz at the site, and 2.5 and 3.2 THz across the saddle)", "r²SCAN+rVV10": "1.6e5, 3.9e6, 1.5e8, 1.1e9", "PBEsol": "2.9e5, 6.2e6, 2.1e8, 1.5e9", "RPBE": "2.0e6, 3.0e7, 6.3e8, 3.5e9", "fastest_over_slowest": "13, 7.5, 4.2, 3.1"}}, "sites_and_saddles_in_r²SCAN+rVV10": {"terrace site": {"nearest_neighbours_A": "1 Al at 2.77, 2 Al at 2.78", "distance_beyond_the_edge's_row_A": -3.13, "height_over_the_edge's_row_A": 2.28, "most_displaced_atom_of_the_slab": "Al, by 0.14 Å", "adatom's_Hirshfeld_moment_muB": 0.0, "change_in_the_work_function_eV": 0.04, "atoms_around_the_adatom_A": "Bi 0.00 0.00 0.00; Al 0.00 -1.33 -2.43; Al 1.50 1.18 -2.01; Al -1.51 1.18 -2.01; Al 0.00 3.57 -1.71; Al 2.85 -1.23 -2.53; Al -2.85 -1.23 -2.53"}, "saddle on the terrace": {"energy_over_the_terrace_site_eV": 0.158, "nearest_neighbours_A": "1 Al at 2.72, 1 Al at 2.74, 1 Al at 3.07", "distance_beyond_the_edge's_row_A": -3.66, "height_over_the_edge's_row_A": 2.23, "most_displaced_atom_of_the_slab": "Al, by 0.18 Å", "adatom's_Hirshfeld_moment_muB": 0.0, "change_in_the_work_function_eV": 0.01, "adatom's_rough_share_of_the_motion_along_the_path": 0.85, "atoms_around_the_adatom_A": "Bi 0.00 0.00 0.00; Al 0.92 -0.85 -2.42; Al -0.69 1.80 -1.95; Al -1.98 -0.71 -2.23; Al 2.20 1.62 -1.84; Al -0.60 -3.14 -2.86"}, "site at the brink": {"energy_over_the_terrace_site_eV": -0.164, "nearest_neighbours_A": "2 Al at 2.73, 1 Al at 2.82", "distance_beyond_the_edge's_row_A": -0.39, "height_over_the_edge's_row_A": 2.19, "most_displaced_atom_of_the_slab": "Al, by 0.22 Å", "adatom's_Hirshfeld_moment_muB": 0.0, "change_in_the_work_function_eV": 0.03, "atoms_around_the_adatom_A": "Bi 0.00 0.00 0.00; Al -1.61 0.84 -2.04; Al 1.61 0.84 -2.04; Al 0.00 -1.60 -2.32; Al -2.87 -1.60 -2.52; Al 2.87 -1.60 -2.52"}, "saddle of the descent by a hop": {"energy_over_the_terrace_site_eV": 0.244, "nearest_neighbours_A": "2 Al at 2.65", "distance_beyond_the_edge's_row_A": 1.05, "height_over_the_edge's_row_A": 1.82, "most_displaced_atom_of_the_slab": "Al, by 0.25 Å", "adatom's_Hirshfeld_moment_muB": 0.0, "change_in_the_work_function_eV": 0.11, "adatom's_rough_share_of_the_motion_along_the_path": 0.83, "atoms_around_the_adatom_A": "Bi 0.00 0.00 0.00; Al -1.66 -0.69 -1.95; Al 1.66 -0.69 -1.95; Al 0.00 -3.01 -2.30; Al 0.00 0.66 -3.94; Al -4.31 -0.74 -2.02; Al 4.31 -0.74 -2.02; Al -2.86 -3.10 -2.37; Al 2.86 -3.10 -2.37"}, "site at the step's foot": {"energy_over_the_terrace_site_eV": -0.389, "nearest_neighbours_A": "2 Al at 2.86, 1 Al at 3.00, 2 Al at 3.09", "distance_beyond_the_edge's_row_A": 2.44, "height_over_the_edge's_row_A": 0.35, "most_displaced_atom_of_the_slab": "Al, by 0.12 Å", "adatom's_Hirshfeld_moment_muB": 0.0, "change_in_the_work_function_eV": -0.01, "atoms_around_the_adatom_A": "Bi 0.00 0.00 0.00; Al 1.51 -2.31 -0.73; Al -1.51 -2.31 -0.73; Al 0.00 -1.00 -2.83; Al -1.43 1.41 -2.35; Al 1.43 1.41 -2.35; Al -2.85 -0.97 -2.82; Al 2.85 -0.97 -2.82"}, "saddle along the step's foot": {"energy_over_the_terrace_site_eV": 0.136, "nearest_neighbours_A": "1 Al at 2.73, 1 Al at 2.75, 1 Al at 3.05", "distance_beyond_the_edge's_row_A": 4.5, "height_over_the_edge's_row_A": -0.09, "most_displaced_atom_of_the_slab": "Al, by 0.18 Å", "adatom's_Hirshfeld_moment_muB": 0.0, "change_in_the_work_function_eV": 0.01, "adatom's_rough_share_of_the_motion_along_the_path": 0.86, "atoms_around_the_adatom_A": "Bi 0.00 0.00 0.00; Al 0.92 -0.81 -2.44; Al -0.68 1.84 -1.94; Al -1.97 -0.68 -2.23; Al 2.22 1.68 -1.86; Al -0.59 -3.12 -2.78"}}, "clean_surface": {"work_function_eV": {"r²SCAN+rVV10": 4.13, "PBEsol": 4.11, "RPBE": 3.99}}, "free_atom": {"moment_muB": {"r²SCAN+rVV10": 3.0, "PBEsol": 3.0, "RPBE": 3.0}}, "run_times": ["r²SCAN+rVV10 relaxation of a bulk metal in the DFT code (1 atoms): 7 s on 8 vCPUs (AMD EPYC).", "r²SCAN+rVV10 relaxation of a clean slab (96 atoms): 130 s on 16 vCPUs (AMD EPYC).", "search for sites and paths on the learned potential PET-MAD-S v1.6.0 (97 atoms): 389 s on 8 vCPUs (AMD EPYC).", "r²SCAN+rVV10 single points that steer the search in the DFT code, 5 runs (97 atoms): 8 to 19 s each on one H100.", "search for sites and paths on the learned potential PET-OMAD-S v1.0.0, corrected to the DFT points so far, 4 runs (97 atoms): 157 to 221 s each on 8 vCPUs (AMD EPYC, Intel Xeon).", "r²SCAN+rVV10 points that settle a minimum, and its search for lower states, in the DFT code, 3 runs (97 atoms): 24 to 33 s each on one H100.", "r²SCAN+rVV10 points that settle a saddle, and its search for lower states, in the DFT code, 4 runs (97 atoms): 28 to 53 s each on one H100.", "r²SCAN+rVV10 single point of a clean slab, with the search for lower states, in the DFT code (96 atoms): 420 s on 16 vCPUs (Intel Xeon Platinum 8488C).", "r²SCAN+rVV10 states of a free atom in the DFT code (1 atoms): 44 s on 8 vCPUs (AMD EPYC).", "r²SCAN+rVV10 single points for the adatom's vibrations in the DFT code, 6 runs (97 atoms): 16 to 30 s each on one H100.", "PBEsol relaxation of a bulk metal in the DFT code (1 atoms): 5 s on 8 vCPUs (AMD EPYC).", "PBEsol relaxation of a clean slab, 2 runs (96 atoms): 25 to 84 s each on 16 vCPUs (AMD EPYC).", "PBEsol single point of a clean slab, with the search for lower states, in the DFT code (96 atoms): 185 s on 16 vCPUs (Intel Xeon 6975P-C).", "PBEsol states of a free atom in the DFT code (1 atoms): 13 s on 8 vCPUs (AMD EPYC).", "PBEsol points that settle a minimum, and its search for lower states, in the DFT code, 3 runs (97 atoms): 18 to 28 s each on one H100.", "PBEsol points that settle a saddle, and its search for lower states, in the DFT code, 4 runs (97 atoms): 20 to 31 s each on one H100.", "RPBE relaxation of a bulk metal in the DFT code (1 atoms): 6 s on 8 vCPUs (AMD EPYC).", "RPBE relaxation of a clean slab, 2 runs (96 atoms): 47 to 169 s each on 16 vCPUs (Intel Xeon, Intel Xeon 6975P-C).", "RPBE single point of a clean slab, with the search for lower states, in the DFT code (96 atoms): 133 s on 16 vCPUs (AMD EPYC).", "RPBE states of a free atom in the DFT code (1 atoms): 14 s on 8 vCPUs (AMD EPYC).", "RPBE points that settle a minimum, and its search for lower states, in the DFT code, 3 runs (97 atoms): 21 to 34 s each on one H100.", "RPBE points that settle a saddle, and its search for lower states, in the DFT code, 4 runs (97 atoms): 21 to 36 s each on one H100."]}